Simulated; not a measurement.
{"formula": "NbPt3", "space_group": "Pmmn", "property": "phonon spectrum", "method": {"name": "harmonic phonons by finite displacements in r²SCAN", "program": "The DFT code for the forces and phonopy 4.13 for the interpolation, with our own scripts for the force constants and sums", "known_error": "In our tests on crystals that r²SCAN makes metals without moments, the entropy at 298 K was typically 2% from the measured one and at worst 13% too low (13 crystals), the highest optical frequency at Γ, without any longitudinal shift, typically 4% and at worst 14% (14), and the zone's boundary wasn't tested."}, "notes": ["The force constants are from frozen waves at 8 distinct wavevectors, on a superlattice that is at least 9 Å across.", "The electrons are smeared by 0.15 eV, which weakens any anomaly that comes from the Fermi surface.", "On a superlattice under 10 Å across the displacements may be off by 5% or more, since it has few of the long waves on which they rest.", "The sums over the modes are given whether or not the crystal survives to each temperature, and leave out anharmonicity, thermal expansion and the electrons' part.", "The k-points can move a metal's low modes far: in our tests a denser mesh raised one by half in one metal, and made a large imaginary one real in another.", "An instability that the Fermi surface causes between the calculated wavevectors could be missed, as could a weak one to a uniform strain.", "The Debye temperature is that of a Debye spectrum with the same mean frequency, and can lie far from the usual one, which rests on the sound waves.", "The dispersion's lines are in the reciprocal axes of the conventional cell, and run from Γ up to the wave that doubles the primitive cell. A point with * is interpolated, which is least sure for the lowest branches, and can make a real mode imaginary. On a superlattice under 10 Å across, a low mode with * can be off by half or more, as one was in our test of HfVGe.", "Wavevectors q are in the reciprocal axes of the conventional cell.", "The values leave out spin–orbit coupling."], "structure": {"origin_choice": 2, "cell": {"a": 4.59, "b": 5.566, "c": 4.899}, "sites": [["Nb", "2a", 0.25, 0.25, 0.1582], ["Pt", "2b", 0.25, 0.75, 0.1592], ["Pt", "4e", 0.25, 0.5001, 0.665]], "relaxed_in": "r²SCAN", "starting_structure": "a calculated one from the Materials Project"}, "values": {"has_imaginary_modes": false, "highest_frequency_cm-1": 214, "optical_frequencies_at_gamma_cm-1": [84, 90, 92, 93, 104, 108, 120, 131, 135, 140, 140, 142, 144, 156, 170, 173, 174, 180, 182, 182, 191], "frequencies_at_zone_boundary_cm-1": {"q = (0, 1/2, 0)": [48, 48, 69, 69, 110, 110, 113, 113, 117, 117, 125, 125, 135, 135, 139, 139, 159, 159, 175, 175, 180, 180, 200, 200], "q = (0, 0, 1/2)": [58, 69, 70, 73, 87, 92, 96, 107, 114, 119, 121, 134, 135, 139, 141, 148, 159, 160, 170, 171, 175, 180, 190, 201], "q = (1/2, 0, 0)": [62, 62, 65, 65, 78, 78, 94, 94, 118, 118, 124, 124, 143, 143, 146, 146, 163, 163, 178, 178, 182, 182, 200, 200], "q = (0, 1/2, 1/2)": [75, 75, 88, 88, 91, 91, 94, 94, 116, 116, 134, 134, 147, 147, 149, 149, 153, 153, 172, 172, 185, 185, 206, 206], "q = (1/2, 0, 1/2)": [76, 76, 88, 88, 91, 91, 93, 93, 95, 95, 117, 117, 137, 137, 142, 142, 162, 162, 182, 182, 183, 183, 212, 212], "q = (1/2, 1/2, 1/2)": [81, 81, 89, 89, 95, 95, 108, 108, 111, 111, 122, 122, 128, 128, 142, 142, 176, 176, 189, 189, 198, 198, 207, 207], "q = (1/2, 1/2, 0)": [82, 82, 82, 82, 94, 94, 99, 99, 123, 123, 124, 124, 141, 141, 156, 156, 158, 158, 179, 179, 180, 180, 209, 209]}, "dispersion_cm-1": {"(ζ, 0, 0)": {"ζ = 0": [0, 0, 0, 84, 90, 92, 93, 104, 108, 120, 131, 135, 140, 140, 142, 144, 156, 170, 173, 174, 180, 182, 182, 191], "ζ = 1/8*": [17, 18, 42, 83, 84, 91, 92, 106, 115, 117, 124, 130, 140, 144, 144, 146, 155, 173, 174, 174, 179, 181, 183, 192], "ζ = 1/4*": [33, 35, 74, 75, 82, 86, 91, 106, 110, 113, 123, 128, 140, 143, 148, 148, 156, 171, 176, 179, 179, 180, 187, 196], "ζ = 3/8*": [48, 51, 71, 74, 77, 91, 91, 100, 105, 119, 125, 126, 141, 143, 146, 148, 159, 167, 178, 178, 181, 182, 194, 200], "ζ = 1/2": [62, 62, 65, 65, 78, 78, 94, 94, 118, 118, 124, 124, 143, 143, 146, 146, 163, 163, 178, 178, 182, 182, 200, 200]}, "(0, ζ, 0)": {"ζ = 0": [0, 0, 0, 84, 90, 92, 93, 104, 108, 120, 131, 135, 140, 140, 142, 144, 156, 170, 173, 174, 180, 182, 182, 191], "ζ = 1/8*": [12, 19, 38, 82, 86, 92, 98, 104, 111, 119, 131, 135, 135, 139, 146, 147, 153, 170, 171, 177, 179, 181, 185, 190], "ζ = 1/4*": [24, 37, 72, 72, 89, 93, 104, 105, 115, 118, 130, 132, 134, 138, 145, 151, 153, 163, 173, 177, 179, 187, 188, 192], "ζ = 3/8*": [36, 54, 61, 81, 99, 103, 108, 109, 116, 119, 125, 133, 134, 136, 137, 151, 156, 159, 175, 176, 176, 184, 196, 198], "ζ = 1/2": [48, 48, 69, 69, 110, 110, 113, 113, 117, 117, 125, 125, 135, 135, 139, 139, 159, 159, 175, 175, 180, 180, 200, 200]}, "(0, 0, ζ)": {"ζ = 0": [0, 0, 0, 84, 90, 92, 93, 104, 108, 120, 131, 135, 140, 140, 142, 144, 156, 170, 173, 174, 180, 182, 182, 191], "ζ = 1/8*": [18, 19, 41, 85, 91, 92, 94, 96, 114, 116, 133, 135, 138, 139, 141, 142, 156, 170, 173, 173, 181, 181, 186, 189], "ζ = 1/4*": [36, 38, 76, 84, 88, 91, 91, 97, 110, 118, 131, 133, 136, 139, 141, 141, 155, 170, 171, 172, 178, 185, 186, 193], "ζ = 3/8*": [50, 55, 76, 84, 87, 92, 97, 102, 107, 119, 128, 132, 137, 138, 139, 146, 156, 166, 170, 171, 176, 182, 189, 199], "ζ = 1/2": [58, 69, 70, 73, 87, 92, 96, 107, 114, 119, 121, 134, 135, 139, 141, 148, 159, 160, 170, 171, 175, 180, 190, 201]}}, "density_of_states": {"bin_width_cm-1": 20, "percent_of_modes": [0, 1, 2, 9, 16, 13, 16, 14, 11, 13, 5]}, "mean_frequency_cm-1": 132, "mean_frequency_by_element_cm-1": {"Nb": 175, "Pt": 118}, "debye_temperature_of_the_mean_frequency_K": 253, "widest_gap_cm-1": 0, "zero_point_energy_meV_per_atom": 24.5, "vibrational_free_energy_meV_per_atom": {"50 K": 24, "100 K": 19, "200 K": -4, "298 K": -38, "600 K": -187, "1000 K": -445}, "vibrational_entropy_J_per_K_mol_atoms": {"50 K": 4.3, "100 K": 14.1, "200 K": 28.8, "298 K": 38.2, "600 K": 55.3, "1000 K": 67.9}, "isochoric_heat_capacity_J_per_K_mol_atoms": {"50 K": 9.4, "100 K": 18.4, "200 K": 23.0, "298 K": 24.0, "600 K": 24.7, "1000 K": 24.9}, "isochoric_specific_heat_at_298_K_J_per_g_K": 0.142, "mean_on_site_force_constant_N_per_m": {"Nb": 172, "Pt": 174}, "rms_displacement_along_one_axis_at_298_K_Å": {"Nb": 0.06, "Pt": 0.063}, "rms_displacement_along_one_axis_at_0_K_Å": {"Nb": 0.033, "Pt": 0.029}, "rms_displacement_by_axis_at_298_K_Å": {"Nb": {"a": 0.061, "b": 0.06, "c": 0.06}, "Pt": {"a": 0.067, "b": 0.061, "c": 0.062}}}, "ground_state": {"method": "r²SCAN", "program": "dft", "energy_above_hull_meV_per_atom": 0, "magnetic_order": "none"}, "notes_on_the_results": {"notes": ["The zone's boundary is listed only where a wave doubles the cell. The softest mode there has 90% of its kinetic energy on Pt and 10% on Nb, and moves the atoms mostly along a. Pt moves furthest.", "The spectrum has no gap wider than 6 cm⁻¹."]}, "run_times": {"this_property": ["r²SCAN single point (8 atoms, 768 k-points): 26 s on 4 vCPUs (AMD EPYC).", "r²SCAN single point, 34 runs: from 24 s (8 atoms, 768 k-points) to 76 s (16 atoms, 384 k-points) on 16 vCPUs, summing to 31 min.", "phonopy, phonon spectrum and thermal properties from given force constants (8 atoms): 1 s on 4 vCPUs (AMD EPYC).", "phonopy, phonon density of states from given force constants (8 atoms): 1 s on 4 vCPUs (AMD EPYC).", "phonopy, phonon dispersion from given force constants (8 atoms): 1 s on 4 vCPUs (AMD EPYC).", "Together these used 8.3 vCPU-hours."]}}